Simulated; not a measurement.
{"formula": "Sc2Rh3Au3", "space_group": "Pmmm", "property": "orbital make-up of the electronic states", "method": {"name": "r²SCAN, with Löwdin's projections of the states", "program": "our DFT code", "known_error": "In our tests on 61 crystals, our DFT code and VASP agreed within 0.05 eV on a centre and 1 point on a share nine times in ten, but another choice of orbitals often changes a share by 10 to 60% of itself, and typically moves a centre by 0.1 eV, or by 0.3 for an early metal's d and 0.7 for a metal's p."}, "notes": ["Our DFT code projects the states on free atoms' orbitals, made orthogonal by Löwdin's method, and our own script averages over energy, so counts and shares are approximate.", "A shell's centre is the mean energy of the middle 80% of its filled states, over all its element's atoms, and its marks are the means around their 10% and 90% points. Its count includes its share of the bonds, so a formally empty shell has one too.", "Energies are from the Fermi level, and states are counted down to −12 eV, or −17 for Sc 3d. A shell may have gaps between its marks, so its centre is a mean and needn't be a level. Weight in a distant band can pull a mark far out, and the centre too.", "Densities of states are of both spins, and are converged to about 5%, except beside narrow peaks and in dips. Those at the Fermi level are averaged over about 0.1 eV, so beside a steep edge they take in its tail.", "The rest of the states lies in shells that aren't named, such as most elements' outer s, or in no orbital, as between the atoms. Most metals' empty p shells aren't projected on, so their neighbours' counts and shares take in part of that weight.", "The d shell of Sc is wide enough to take in part of the neighbours' states, so its weight in the filled states and at the Fermi level can be too high.", "These states are calculated without spin–orbit coupling, which would split Au 5d."], "values": {"filled_shells": {"Sc 3d": {"electrons_per_atom": 1.8, "centre_eV": -2.58, "lower_mark_eV": -5.7, "upper_mark_eV": -0.5}, "Rh 4d": {"electrons_per_atom": 8.5, "centre_eV": -1.92, "lower_mark_eV": -4.5, "upper_mark_eV": -0.5}, "Au 5d": {"electrons_per_atom": 9.6, "centre_eV": -4.8, "lower_mark_eV": -6.0, "upper_mark_eV": -2.5}}, "states_at_the_fermi_level_per_eV_per_atom": 0.84, "mean_states_per_eV_per_atom_in_ranges_from_the_fermi_level": {"−1.5 to 0 eV": 1.17, "−0.3 to 0 eV": 1.04, "0 to 0.3 eV": 0.51, "0 to 1.5 eV": 0.21}, "shares_at_the_fermi_level_percent": {"Rh 4d": 62, "Sc 3d": 11, "Au 5d": 11, "the rest": 17}, "states_at_the_fermi_level_per_eV_per_atom_of_its_element": {"Sc 3d": 0.38, "Rh 4d": 1.38, "Au 5d": 0.24}}, "structure": {"cell": {"a": 4.043, "b": 4.091, "c": 7.784}, "sites": [["Sc", "2q", 0, 0, 0.2365], ["Rh", "1b", 0.5, 0, 0], ["Rh", "1d", 0.5, 0, 0.5], ["Rh", "1e", 0, 0.5, 0], ["Au", "1g", 0, 0.5, 0.5], ["Au", "2t", 0.5, 0.5, 0.2452]], "relaxed_in": "r²SCAN", "starting_structure": "a calculated one from the Alexandria database"}, "ground_state": {"method": "r²SCAN", "program": "our DFT code", "energy_above_hull_meV_per_atom": 0, "magnetic_order": "none"}, "notes_on_the_results": {"notes": ["Within 1.5 eV of the Fermi level the density of states, per eV and atom and averaged over about 0.1 eV, is highest (1.86) at the lower end of that range. Within 1.5 eV of the Fermi level it is lowest (0.073) at +1.00 eV."]}, "run_times": {"this_property": ["Our DFT code, r²SCAN single point with density of states (8 atoms, 405 k-points, 2,304-point k-mesh for the density of states): 25 s on 16 vCPUs (AMD EPYC)."]}}